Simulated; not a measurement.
{"formula": "K2PdSb2", "space_group": "Cmcm", "property": "refractive index and optical absorption", "method": {"name": "r²SCAN+rVV10 by independent particles, moved to HSE06's gap, without excitons, local fields, phonons or spin–orbit coupling", "program": "dft", "known_error": "In our tests on 54 crystals with direct gaps over 1.2 eV, it missed the refractive index measured below the gap by 3% on average, while Abbe numbers were about a quarter too high, and absorption near the edge was often only half the measured."}, "notes": ["If p, d or f levels of Sb form a band edge, spin–orbit coupling mixes them, which can brighten a weak or forbidden transition, though not one that parity forbids.", "The onsets share the error of HSE06's gap. In our tests on nine compounds of Pd, Pt or Ir without moments, none an oxide, fluoride or chloride, HSE06 missed the measured gap by 0.3 eV on average, either way.", "Coordinates of k are in the reciprocal axes of the conventional cell.", "The remaining notes are on the crystal's structure and ground state.", "Without spin–orbit coupling, a narrow gap in r²SCAN+rVV10 of a compound of Sb, Te, Hg or Tl can be too wide as well as too narrow."], "structure": {"cell": {"a": 7.003, "b": 14.514, "c": 6.299}, "sites": [["K", "4c", 0, 0.1958, 0.25], ["K", "4c", 0, 0.5951, 0.25], ["Pd", "4a", 0, 0, 0], ["Sb", "8g", 0.2004, 0.8879, 0.25]], "relaxed_in": "r²SCAN+rVV10", "starting_structure": "a calculated one, made by putting other elements into a structure from the Materials Project or the Crystallography Open Database and relaxing it with the learned potential PET-OMat"}, "values": {"refractive_index_at_long_wavelengths": 3.21, "electronic_permittivity": 10.3, "refractive_index_at_589_nm": 3.95, "refractive_index_at_589_nm_by_polarisation": {"along a": 3.11, "along b": 4.08, "along c": 4.61}, "birefringence_at_long_wavelengths": 0.395, "birefringence_at_589_nm": 1.495, "abbe_number": null, "onset_of_direct_absorption_at_1_per_μm_eV": 1.6, "onset_above_band_gap_eV": 0.41, "onset_of_direct_absorption_at_10_per_μm_eV": 1.67, "direct_absorption_at_589_nm_per_μm": 46, "efficiency_of_an_ideal_solar_cell_0.5_μm_thick_by_direct_absorption_percent": 21.4}, "ground_state": {"method": "r²SCAN+rVV10", "program": "dft", "energy_above_hull_meV_per_atom": 0, "magnetic_order": "none"}, "notes_on_the_results": {"notes": ["Every transition is moved up by 0.58 eV, which makes the least direct gap 1.44 eV, as in HSE06. The band gap in HSE06 is 1.20 eV, and without phonons nothing is absorbed between the two.", "The transition across r²SCAN+rVV10's least direct gap, at a point near k = (0.49, 0, 0), is forbidden or nearly so: its Kane energy 2|p|²/m is under 0.01 eV. The first transition at that point whose mean Kane energy is 1 eV or more lies 0.22 eV higher.", "The polarisations' onsets lie close together: their spread, from where one reaches 1 per μm to where all do, is 0.07 eV.", "Up to 8 eV, the mean ε₂, smoothed by 0.1 eV, has peaks of 18 at 2.2 eV and 6.7 at 4.6 eV.", "Light of 589 nm lies above the direct gap, so the index there is the real part of a complex one, which we haven't tested and which can change fast with the wavelength. The mean index doesn't rise from 656 nm to 486, where it is 4.58 and 2.56, so it has no Abbe number.", "Sunlight (AM1.5G) offers 40.1 mA/cm² above the band gap of 1.20 eV, of which a film 500 nm thick on a mirror, with no reflection at its front, absorbs 26.0 by direct transitions. With only the radiative loss of a perfect absorber with that gap, a film's efficiency would be 21.4%."]}, "run_times": {"this_property": ["HSE06 single point with band energies (10 atoms, 48 k-points, bands at 6 k-points): 23 s on 16 vCPUs (AMD EPYC).", "r²SCAN+rVV10 single point with independent-particle optics (10 atoms, 120 k-points, 60-point k-mesh for the optics, 132 bands, k·p interpolation between the k-points): 1.8 min on 4 vCPUs (Intel Xeon).", "r²SCAN+rVV10 single point with independent-particle optics (10 atoms, 120 k-points, 1 k-point for the optics, 27 empty bands): 53 s on 4 vCPUs (Intel Xeon).", "Together these used 17 vCPU-minutes."]}}